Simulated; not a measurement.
{"formula": "ScIn(PO4)2", "space_group": "I-4m2", "property": "phonon spectrum", "method": {"name": "harmonic phonons by finite displacements in r²SCAN", "program": "The DFT code for the forces and phonopy 4.13 for the interpolation, with our own scripts for the force constants and sums", "known_error": "In our tests of r²SCAN on insulators without moments, the highest optical frequency at Γ, without any longitudinal shift, was typically 1.3% from the measured one (91 crystals) and the entropy at 298 K 1.2% (62), with nine in ten within about 6 and 4%, but one soft polar mode was 30% too low."}, "notes": ["The force constants are from frozen waves at 4 distinct wavevectors, on a superlattice that is at least 11 Å across.", "The LO–TO splitting is from Born charges and ε∞ found by perturbation theory with r²SCAN.", "The optical frequencies at Γ are without the shift of the longitudinal modes.", "The sums over the modes are given whether or not the crystal survives to each temperature, and leave out anharmonicity and thermal expansion.", "An instability between the calculated wavevectors could be missed, as could a weak one to a uniform strain.", "The Debye temperature is that of a Debye spectrum with the same mean frequency, and can lie far from the usual one, which rests on the sound waves.", "The dispersion's lines are in the reciprocal axes of the conventional cell, and run from Γ up to the wave that doubles the primitive cell. A point with * is interpolated, which is least sure for the lowest branches, and can make a real mode imaginary. At ζ = 0 the longitudinal modes have their shift for that direction.", "Wavevectors q are in the reciprocal axes of the conventional cell.", "The remaining notes are on the crystal's structure and ground state.", "The gap in r²SCAN is typically 20 to 30% too narrow, by our tests."], "structure": {"cell": {"a": 6.642, "c": 5.847}, "sites": [["Sc", "2a", 0, 0, 0], ["In", "2c", 0, 0.5, 0.25], ["P", "2b", 0, 0, 0.5], ["P", "2d", 0, 0.5, 0.75], ["O", "8i", 0.177, 0, 0.6698], ["O", "8i", 0.319, 0, 0.0848]], "relaxed_in": "r²SCAN", "starting_structure": "a calculated one, made by putting other elements into a structure from the Materials Project or the Crystallography Open Database and relaxing it with the learned potential PET-OMat"}, "values": {"has_imaginary_modes": false, "highest_frequency_cm-1": 1193, "optical_frequencies_at_gamma_cm-1": [118, 170, 170, 174, 174, 184, 250, 259, 259, 296, 296, 307, 312, 346, 351, 351, 418, 478, 496, 496, 554, 575, 575, 634, 661, 974, 974, 984, 1012, 1031, 1031, 1046, 1080], "highest_longitudinal_frequency_at_gamma_cm-1": 1193, "frequencies_at_zone_boundary_cm-1": {"q = (0, 0, 1)": [90, 90, 133, 184, 187, 187, 221, 229, 229, 234, 252, 252, 294, 294, 317, 322, 329, 329, 350, 359, 494, 494, 516, 528, 582, 582, 650, 659, 966, 966, 984, 998, 1046, 1046, 1100, 1128], "q = (1/2, 0, 1/2)": [107, 133, 148, 157, 164, 173, 175, 191, 247, 249, 270, 282, 292, 309, 310, 319, 337, 344, 346, 389, 496, 516, 533, 534, 552, 557, 657, 676, 981, 981, 989, 1008, 1016, 1025, 1062, 1175], "q = (1/2, 1/2, 0)": [121, 144, 156, 165, 171, 176, 211, 218, 221, 232, 245, 271, 272, 285, 294, 316, 329, 333, 367, 377, 509, 524, 528, 535, 557, 558, 653, 659, 983, 986, 993, 1004, 1053, 1078, 1083, 1097]}, "dispersion_cm-1": {"(ζ, 0, 0)": {"ζ = 0": [0, 0, 0, 118, 170, 173, 174, 183, 184, 250, 259, 288, 296, 307, 312, 338, 346, 351, 374, 418, 478, 496, 513, 554, 575, 575, 634, 661, 974, 984, 1012, 1028, 1031, 1046, 1080, 1113], "ζ = 1/2*": [59, 101, 159, 168, 169, 180, 198, 206, 211, 236, 256, 276, 293, 295, 303, 318, 320, 338, 354, 392, 500, 503, 523, 542, 556, 580, 649, 665, 971, 985, 1004, 1007, 1038, 1049, 1091, 1118], "ζ = 1": [90, 90, 133, 184, 187, 187, 221, 229, 229, 234, 252, 252, 294, 294, 317, 322, 329, 329, 350, 359, 494, 494, 516, 528, 582, 582, 650, 659, 966, 966, 984, 998, 1046, 1046, 1100, 1128]}, "(ζ, ζ, 0)": {"ζ = 0": [0, 0, 0, 118, 170, 173, 174, 183, 184, 250, 259, 288, 296, 307, 312, 338, 346, 351, 374, 418, 478, 496, 513, 554, 575, 575, 634, 661, 974, 984, 1012, 1028, 1031, 1046, 1080, 1113], "ζ = 1/4*": [74, 89, 109, 146, 164, 178, 196, 197, 200, 242, 258, 279, 281, 301, 309, 325, 340, 350, 350, 405, 492, 513, 528, 542, 555, 574, 644, 661, 974, 985, 1008, 1014, 1044, 1050, 1090, 1106], "ζ = 1/2": [121, 144, 156, 165, 171, 176, 211, 218, 221, 232, 245, 271, 272, 285, 294, 316, 329, 333, 367, 377, 509, 524, 528, 535, 557, 558, 653, 659, 983, 986, 993, 1004, 1053, 1078, 1083, 1097]}, "(0, 0, ζ)": {"ζ = 0": [0, 0, 0, 118, 170, 170, 174, 174, 187, 250, 259, 259, 296, 296, 312, 346, 351, 351, 418, 457, 478, 496, 496, 554, 575, 575, 656, 671, 974, 974, 984, 1012, 1031, 1031, 1062, 1193], "ζ = 1/2*": [101, 101, 138, 138, 152, 171, 171, 189, 254, 259, 271, 271, 282, 312, 312, 326, 343, 343, 368, 398, 494, 511, 511, 543, 556, 556, 656, 674, 980, 980, 989, 1003, 1026, 1026, 1050, 1184], "ζ = 1": [90, 90, 133, 184, 187, 187, 221, 229, 229, 234, 252, 252, 294, 294, 317, 322, 329, 329, 350, 359, 494, 494, 516, 528, 582, 582, 650, 659, 966, 966, 984, 998, 1046, 1046, 1100, 1128]}}, "density_of_states": {"bin_width_cm-1": 100, "percent_of_modes": [2, 18, 18, 17, 3, 15, 6, 0, 0, 7, 12, 3]}, "mean_frequency_cm-1": 491, "mean_frequency_by_element_cm-1": {"Sc": 274, "In": 170, "P": 644, "O": 519}, "debye_temperature_of_the_mean_frequency_K": 941, "widest_gap_cm-1": 290, "branch_groups": [{"branches": 20, "range_cm-1": [0, 457], "kinetic_energy_percent": {"O": 60, "In": 15, "Sc": 14, "P": 11}}, {"branches": 6, "range_cm-1": [478, 582], "kinetic_energy_percent": {"O": 83, "P": 16}}, {"branches": 2, "range_cm-1": [634, 676], "kinetic_energy_percent": {"O": 70, "P": 28}}, {"branches": 8, "range_cm-1": [966, 1193], "kinetic_energy_percent": {"O": 70, "P": 30}}], "zero_point_energy_meV_per_atom": 91.2, "vibrational_free_energy_meV_per_atom": {"50 K": 91, "100 K": 90, "200 K": 84, "298 K": 71, "600 K": 2, "1000 K": -142}, "vibrational_entropy_J_per_K_mol_atoms": {"50 K": 0.6, "100 K": 3.0, "200 K": 9.4, "298 K": 15.1, "600 K": 28.5, "1000 K": 40.1}, "isochoric_heat_capacity_J_per_K_mol_atoms": {"50 K": 1.6, "100 K": 6.0, "200 K": 12.5, "298 K": 16.3, "600 K": 21.6, "1000 K": 23.6}, "isochoric_specific_heat_at_298_K_J_per_g_K": 0.559, "mean_on_site_force_constant_N_per_m": {"Sc": 229, "In": 245, "P": 990, "O": 347}, "rms_displacement_along_one_axis_at_298_K_Å": {"Sc": 0.064, "In": 0.062, "P": 0.059, "O": 0.081}, "rms_displacement_along_one_axis_at_0_K_Å": {"Sc": 0.04, "In": 0.032, "P": 0.038, "O": 0.055}, "rms_displacement_by_axis_at_298_K_Å": {"Sc": {"c": 0.059, "perpendicular to c": 0.066}, "In": {"c": 0.056, "perpendicular to c": 0.065}, "P": {"c": 0.051, "perpendicular to c": 0.063}, "O": {"c": 0.071, "perpendicular to c": 0.085}}}, "ground_state": {"method": "r²SCAN", "program": "dft", "energy_above_hull_meV_per_atom": 17, "magnetic_order": "none"}, "notes_on_the_results": {"notes": ["The zone's boundary is listed only where a wave doubles the cell. The softest mode there has 53% of its kinetic energy on In, 23% on O, 12% on P and 12% on Sc, and moves the atoms mostly perpendicular to c. In moves furthest."]}, "run_times": {"this_property": ["r²SCAN single point, 55 runs: from 10 s (12 atoms, 4×4×4 k-mesh) to 27 s (24 atoms, 32 k-points) on 4 vCPUs (AMD EPYC), summing to 16 min.", "r²SCAN DFPT permittivity and Born charges with their ground state (12 atoms, 4×4×4 k-mesh, further k-points of its own for the field's response): 21 s on 4 vCPUs (AMD EPYC).", "phonopy, phonon spectrum and thermal properties from given force constants (12 atoms): 4 s on 4 vCPUs (AMD EPYC).", "phonopy, phonon density of states from given force constants (12 atoms): 3 s on 4 vCPUs (AMD EPYC).", "phonopy, phonon dispersion from given force constants (12 atoms): 2 s on 4 vCPUs (AMD EPYC).", "Together these used 67 vCPU-minutes."]}}